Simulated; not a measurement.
{"formula": "Sc2Rh5SiB2", "space_group": "P4/mbm", "property": "vacancy", "of": {"defect": "B vacancy", "charge": 0}, "method": {"name": "r²SCAN supercell, relaxed in a fixed cell", "program": "dft", "known_error": "In 25 pure metals the vacancy's energy was 0.3 eV from the measured one on average and up to 1.1 eV off; no alloy or metallic compound was checked, and of magnetic compounds only two oxides, whose O vacancies were 0.3 and 0.9 eV too high."}, "notes": ["It is in a supercell of 60 atoms that repeats every 9.3 Å.", "In the compound the chemical potential of B is at most its element's, and wherever it is lower, the vacancy costs less by as much."], "caution": "Some of these results are doubtful; see the notes after them.", "structure": {"cell": {"a": 9.106, "c": 3.105}, "sites": [["Sc", "4g", 0.1745, 0.6745, 0], ["Rh", "2c", 0, 0.5, 0.5], ["Rh", "8j", 0.071, 0.2123, 0.5], ["Si", "2a", 0, 0, 0], ["B", "4g", 0.3759, 0.8759, 0]], "relaxed_in": "r²SCAN", "starting_structure": "a calculated one from the Materials Cloud three-dimensional crystals database, as copied in the data set Massive Atomic Diversity"}, "values": {"formation_energy_with_its_atom_put_in_its_element_eV": 0.95, "the_same_with_no_atom_moved_eV": 1.26, "element_as": "α-rhombohedral B (space group R-3m)", "change_of_net_moment_muB": 0.0}, "ground_state": {"method": "r²SCAN", "program": "dft", "energy_above_hull_meV_per_atom": 0, "magnetic_order": "none"}, "notes_on_the_results": {"notes": ["The energy with no atom moved is rough, since it adds the gain by relaxing as found on the relaxation's coarser k-points.", "Relaxing moves the nearest atoms: 6 Rh by 0.07 Å outwards on average; 1 Sc by 0.13 Å inwards.", "The final run's finer k-points lowered the vacancy's energy by 0.13 eV, which is included. A learned potential (PET-OMat) gave DFT its first guess, and found no other low minimum by pushing the atoms around this vacancy."]}, "run_times": {"this_property": ["The learned potential PET-OMat, relaxations of a supercell with a vacancy (59 atoms, 1 defect position): 30 s on 16 vCPUs (AMD EPYC).", "r²SCAN relaxation in a fixed cell, 2 runs (24 k-points): 25 s (59 atoms, 5 steps) and 47 s (60 atoms, 4 steps) on 16 vCPUs (AMD EPYC).", "r²SCAN single point, 5 runs: from 29 s (20 atoms, 672 k-points) to 3.0 min (59 atoms, 224 k-points) on 16 vCPUs (AMD EPYC), summing to 6.5 min.", "r²SCAN single point (20 atoms, 72 k-points): 20 s on 4 vCPUs (AMD EPYC).", "Together these used 2.2 vCPU-hours.", "Its runs, timed or not, include those on the perfect crystal, but not any shared ones behind its element's energy."]}}